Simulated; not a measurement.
{"material": "amorphous Al₂SiO₅", "defect": "O vacancy", "method": "These results are calculated by density functional theory, in the hybrid HSE06 unless a key names another functional. The film is modelled by 6 periodic cells, with no surface, which were chosen from 8 for a low energy, a wide gap and few dangling bonds. First the learned potential PET-MAD-S 1.6 quenched them from the melt at about 70 K/ps, with springs to keep hot anions from pairing. r²SCAN then aged each by keeping whichever of over 100 local disturbances lowered it, and r²SCAN+rVV10 relaxed it to zero stress. Plain r²SCAN then relaxed its atoms once more. Each site is a random O atom of a cell. The film only relaxes about the defect, and isn't melted or annealed with it. The search can move the defect by a bond or more, and to another place at each charge. Our plane-wave PAW DFT code relaxed each charge at fixed volume and spin, first in r²SCAN (500 eV) from distorted starts and from the neighbouring charges' structures, and then in HSE06 (450 eV) from the best of those, at the k-point (¼, ¼, ¼), with Γ too for the band edges. Spin–orbit coupling and zero-point motion are left out. Charged cells have Kumagai and Oba's correction, and vertical levels that of Gake et al., both in our own code, with the film's dielectric constants from perturbation theory in r²SCAN, at Γ in one to three of its cells.", "known_error": "In our tests, mostly on vacancies, H and main-group guests in oxides and nitrides, a site's thermodynamic level in HSE06 moved by 0.05 eV in VASP at the same structures (root mean square), by 0.2 in a cell four times as large, and by 0.2 with 60% more starts, which moved a mean of six sites by 0.1. Most hardly moved, and a few by 1 eV or more. Those starts moved HSE06's vertical levels by 0.4 eV, and formation energies in both HSE06 and r²SCAN by 0.2, apart from two sites in Si₃N₄. Where we compared them, HSE06's gaps of such cells lay from about 1.5 eV under measured ones (SiO₂ and AlN) to about 1 over (Nb₂O₅), so whether a level near an edge is in a real film's gap isn't settled.", "check_against_measurements": "In HSE06, eleven vertical levels in amorphous oxides were 0.9 eV from measured absorption, photoemission and detrapping energies (root mean square), which misses our bar of 0.6, though an absorption also has the attraction that these leave out. The error in a change was 1.2 eV, against 2.1 for predicting none. HSE06's thermodynamic levels in two silicate glasses failed against redox potentials in melts: under 80% of pairs were in order, and changes were worse than predicting none. A melt compensates each charge and these cells don't, and the errors follow the defect's charge, by about 1 eV for each unit.", "warnings": ["Some of these results are doubtful; see the notes after them."], "definitions": "A level is the Fermi level at which two relaxed charges are equal in energy, whatever barrier lies between them. A vertical level keeps the atoms of its first charge, and has no attraction between electron and hole. Each method's edges are its own highest filled and lowest empty levels of the same cell with nothing added. They can be tail states, and they and the film's own traps can lie on the miscoordinated atoms that a fast quench leaves. U is the level at which a charge gains an electron less that at which it loses one. It is given only at sites where every carrier is on or beside the defect, so its mean needn't be the difference of the mean levels. A carrier counts as spread if under about half of it lies in a sphere of 15 atoms' volume. So small a cell can't hold a shallow, hydrogen-like state. A state with no unpaired electron is spin-restricted. Each method has its own state of each charge, which is the lowest that it found, except that one with a spread carrier has to be 0.7 eV lower to count, and one with a carrier trapped elsewhere 0.5 eV. Charges that weren't tried can be lower, as the film itself can trap further carriers. A bond is any contact within 0.45 Å of the covalent radii's sum that no third atom bridges at over 80°. Formation energies have the Fermi level at the method's own valence edge, and exchange atoms with O₂ molecules. They leave out what the glass itself gained, where undoing the defect shows a gain. That as first relaxed is of the vacancy where it was made, with no search. An atom's spin or share is that in its Voronoi cell.", "charges_tried": ["+2", "+1", "0", "−1", "−2"], "site": "6 of 6", "place_angstrom": [7.4, 7.72, -0.21], "bonds_of_the_O_that_was_there_in_r2scan": "Si at 1.74, Al at 1.90, Al at 1.95 Å", "the_host_cells_atoms_by_number_of_bonds_in_r2scan": {"Al": {"4": 16, "5": 12}, "O": {"2": 30, "3": 40}, "Si": {"4": 14}}, "structure_before_relaxing_made_from_the_r2scan_host": {"lattice_angstrom": [[10.756, -0.027, -0.294], [-0.025, 11.6, -0.233], [-0.302, -0.238, 11.063]], "positions_angstrom": {"Al1": [3.7, 5.44, 9.63], "Al2": [6.23, 11.25, 5.33], "Al3": [1.6, 9.46, 2.93], "Al4": [10.2, 5.68, 7.86], "Al5": [1.47, 8.46, 7.43], "Al6": [0.37, 2.88, 9.09], "Al7": [8.28, 5.24, 5.98], "Al8": [6.31, 8.05, 1.37], "Al9": [2.16, 4.86, 0.36], "Al10": [10.16, 1.67, 4.22], "Al11": [3.55, 9.55, 9.63], "Al12": [0.6, 6.33, 2.18], "Al13": [4.52, 2.44, 5.74], "Al14": [3.62, 1.54, 2.77], "Al15": [4.08, 5.71, 5.46], "Al16": [8.96, 6.62, -0.29], "Al17": [0.92, 7.25, 9.82], "Al18": [1.61, 6.89, 4.69], "Al19": [8.89, 1.44, 1.36], "Al20": [6.4, 11.24, 2.11], "Al21": [2.3, 0.08, 4.79], "Al22": [10.54, 3.34, 0.12], "Al23": [7.59, 9.15, 4.2], "Al24": [10.59, 11.25, 8.12], "Al25": [3.98, 10.25, 1.8], "Al26": [8.38, 6.52, 2.61], "Al27": [1.57, 1.5, 6.78], "Al28": [7.94, 3.71, 8.82], "O29": [10.15, 5.16, 5.93], "O30": [2.06, 5.95, 10.19], "O31": [6.15, 1.55, 5.4], "O32": [7.86, 4.78, 10.47], "O33": [4.34, 1.95, 10.14], "O34": [0.55, 1.34, 8.21], "O35": [8.7, 1.38, 5.02], "O36": [0.85, 1.13, 5.23], "O37": [7.33, 5.46, 1.78], "O38": [0.73, 4.38, 8.18], "O39": [0.91, 10.24, 4.43], "O40": [10.05, 0.82, 2.66], "O41": [5.68, 9.67, 1.6], "O42": [4.01, 2.84, 1.74], "O43": [4.5, 1.97, 7.45], "O44": [2.85, 10.75, 3.15], "O45": [10.93, 9.98, 6.81], "O46": [7.53, 3.79, 5.47], "O47": [6.48, 8.93, 5.52], "O48": [2.91, 9.05, 6.61], "O49": [7.57, 0.45, 1.4], "O50": [0.72, 5.58, 3.87], "O51": [8.55, 4.98, 7.77], "O52": [9.98, 6.33, 9.64], "O53": [4.97, 8.73, 10.13], "O54": [4.62, 10.82, 5.7], "O55": [7.49, 8.03, 2.77], "O56": [8.89, 5.62, 3.96], "O57": [4.78, 0.3, 2.25], "O58": [3.07, 10.34, 0.15], "O59": [0.81, 10.67, 1.45], "O60": [1.17, 3.09, 10.63], "O61": [0.91, 8.56, 0.13], "O62": [3.37, 6.75, 4.04], "O63": [2.13, 3.08, 6.52], "O64": [3.39, 4.72, 8.12], "O65": [10.51, 1.47, 0.44], "O66": [7.72, 6.84, 6.01], "O67": [2.46, 0.01, 6.62], "O68": [9.64, 6.78, 1.37], "O69": [3.65, 4.31, 11.01], "O70": [4.5, 4.09, 5.25], "O71": [9.25, 9.3, 4.67], "O72": [5.19, 6.23, 9.57], "O73": [7.98, 2.1, 7.43], "O74": [9.51, 3.05, 9.51], "O75": [3.52, 1.48, 4.55], "O76": [1.89, 1.41, 2.39], "O77": [8.84, 3.21, 1.08], "O78": [2.42, 6.11, 1.73], "O79": [3.88, 10.71, 8.41], "O80": [5.09, 6.79, 6.32], "O81": [6.61, 7.99, 8.13], "O82": [2.16, 8.56, 9.12], "O83": [0.73, 8.02, 5.75], "O84": [0.52, 7.11, 8.06], "O85": [2.28, 5.75, 6.07], "O86": [10.27, 3.33, 3.86], "O87": [9.01, 0.02, 8.82], "O88": [6.41, 0.77, 9.01], "O89": [6.9, 10.75, 3.74], "O90": [5.02, 6.96, 1.79], "O91": [0.49, 4.81, 1.18], "O92": [7.39, 11.21, 6.59], "O93": [6.25, 3.36, 8.94], "O94": [0.96, 7.85, 3.17], "O95": [6.31, 3.35, 0.64], "O96": [0.62, 10.74, 9.84], "O97": [3.12, 8.65, 2.15], "Si98": [3.58, 10.49, 6.85], "Si99": [-0.05, 9.46, 5.51], "Si100": [6.43, 7.64, 6.51], "Si101": [3.56, 7.09, 2.4], "Si102": [1.43, 10.06, -0.04], "Si103": [7.59, 4.28, 0.76], "Si104": [5.33, 2.02, 8.82], "Si105": [2.13, 4.52, 7.2], "Si106": [0.58, 0.71, 1.92], "Si107": [10.25, 4.82, 4.34], "Si108": [7.6, 2.24, 5.79], "Si109": [7.7, 0.53, 8.07], "Si110": [5.96, 7.61, 9.55], "Si111": [4.73, 3.16, 0.37]}}, "gap_in_hse06_ev": 5.57, "gap_in_r2scan_ev": 4.43, "levels": [{"charges": "+2/+1", "above_valence_edge_in_hse06_ev": 4.37, "below_conduction_edge_in_hse06_ev": 1.2, "above_valence_edge_in_r2scan_ev": 3.47}, {"charges": "+1/0", "above_valence_edge_in_hse06_ev": 1.74, "below_conduction_edge_in_hse06_ev": 3.83, "above_valence_edge_in_r2scan_ev": 0.9}, {"charges": "0/−1", "above_valence_edge_in_hse06_ev": 5.25, "below_conduction_edge_in_hse06_ev": 0.32, "above_valence_edge_in_r2scan_ev": 4.37}, {"charges": "−1/−2", "above_valence_edge_in_hse06_ev": 5.47, "below_conduction_edge_in_hse06_ev": 0.1, "above_valence_edge_in_r2scan_ev": 4.69}, {"charges": "+2/0", "above_valence_edge_in_hse06_ev": 3.06, "below_conduction_edge_in_hse06_ev": 2.51, "above_valence_edge_in_r2scan_ev": 2.18}], "vertical_levels": [{"from_charge": "+1", "to_charge": "+2", "above_valence_edge_in_hse06_ev": 1.38, "below_conduction_edge_in_hse06_ev": 4.19}, {"from_charge": "+1", "to_charge": "0", "above_valence_edge_in_hse06_ev": 5.51, "below_conduction_edge_in_hse06_ev": 0.06}, {"from_charge": "0", "to_charge": "+1", "above_valence_edge_in_hse06_ev": -0.41, "below_conduction_edge_in_hse06_ev": 5.98, "notes_on_hse06": ["Here it lies within the valence band."]}, {"from_charge": "−1", "to_charge": "0", "above_valence_edge_in_hse06_ev": 2.99, "below_conduction_edge_in_hse06_ev": 2.58}, {"from_charge": "−1", "to_charge": "−2", "above_valence_edge_in_hse06_ev": 6.7, "below_conduction_edge_in_hse06_ev": -1.13, "notes_on_hse06": ["Here it lies within the conduction band."]}, {"from_charge": "−2", "to_charge": "−1", "above_valence_edge_in_hse06_ev": 4.08, "below_conduction_edge_in_hse06_ev": 1.49}], "u_by_charge_in_hse06_ev": {"+1": -2.63, "0": 3.51, "−1": 0.21}, "neutral_formation_energy_as_first_relaxed_in_hse06_ev": 6.73, "neutral_formation_energy_as_first_relaxed_in_r2scan_ev": 6.9, "states_in_hse06": [{"charge": "+2", "unpaired_electrons": 0, "lowest_of_the_charges_tried_at_fermi_levels": "below 3.06 eV", "formation_energy_in_hse06_ev": -1.11, "formation_energy_in_r2scan_ev": 0.88, "correction_included_in_hse06_ev": 0.53, "O_atoms_that_moved_over_1.2_angstrom_and_may_have_moved_the_defect": 2, "unpaired_electrons_tried_in_either_method": [0], "starts": {"HSE06": 1, "r²SCAN": 17}, "largest_force_ev_per_angstrom": 0.037, "relaxed_positions_of_atoms_that_moved_over_0.15_angstrom": {"Al4": [10.24, 5.67, 8.11], "Al6": [0.54, 2.84, 9.09], "Al10": [10.06, 1.79, 4.1], "Al13": [4.42, 2.52, 5.9], "Al16": [8.97, 6.81, -0.16], "Al18": [1.6, 6.75, 4.67], "Al21": [2.17, 0.21, 4.64], "Al26": [9.13, 7.45, 3.01], "Al28": [8.22, 3.44, 8.52], "O29": [10.06, 4.78, 5.59], "O32": [7.08, 7.61, 10.91], "O33": [4.6, 1.98, 10.39], "O35": [8.63, 1.54, 4.96], "O36": [0.75, 1.31, 5.19], "O37": [8.17, 5.28, -0.27], "O39": [0.74, 10.27, 4.36], "O42": [3.88, 2.91, 1.82], "O43": [4.88, 2.31, 7.67], "O44": [2.87, 10.64, 3.27], "O45": [10.81, 9.91, 6.71], "O46": [7.37, 3.88, 5.56], "O50": [0.74, 5.48, 3.75], "O51": [8.69, 4.91, 7.75], "O53": [4.97, 8.86, 9.99], "O54": [4.68, 10.87, 5.88], "O55": [7.55, 8.19, 2.73], "O56": [8.94, 5.84, 3.62], "O63": [2.4, 2.97, 6.72], "O67": [2.36, 0.0, 6.47], "O68": [9.76, 7.08, 1.4], "O71": [9.3, 8.86, 4.37], "O74": [9.66, 3.05, 9.44], "O76": [1.87, 1.26, 2.71], "O77": [8.74, 3.01, 0.7], "O79": [3.63, 10.86, 8.41], "O86": [10.01, 3.32, 3.32], "O88": [6.47, 0.62, 9.01], "O92": [7.46, 11.22, 6.45], "O93": [6.78, 3.12, 9.57], "O95": [6.22, 3.78, 0.98], "Si103": [7.51, 3.91, 0.08], "Si104": [5.52, 1.94, 9.06], "Si107": [10.1, 4.77, 3.98], "Si108": [7.49, 2.32, 5.72], "Si111": [4.72, 3.3, 0.54]}}, {"charge": "+1", "unpaired_electrons": 1, "carriers": "on or beside the defect", "formation_energy_in_hse06_ev": 3.26, "formation_energy_in_r2scan_ev": 4.35, "correction_included_in_hse06_ev": 0.14, "O_atoms_that_moved_over_1.2_angstrom_and_may_have_moved_the_defect": 2, "atoms_with_most_spin": [{"atom": "Al26", "spin": 0.52, "from_where_the_vacancy_was_made_angstrom": 3.1, "bonds": "O at 1.72, O at 1.78, O at 1.80 Å"}], "unpaired_electrons_tried_in_either_method": [1], "starts": {"HSE06": 1, "r²SCAN": 33}, "largest_force_ev_per_angstrom": 0.036, "relaxed_positions_of_atoms_that_moved_over_0.15_angstrom": {"Al2": [6.28, 11.11, 5.38], "Al13": [4.54, 2.44, 5.89], "Al26": [8.25, 6.46, 2.45], "Al28": [8.17, 3.55, 8.61], "O29": [10.06, 5.21, 5.8], "O32": [7.09, 7.56, 10.8], "O33": [4.57, 1.97, 10.43], "O37": [8.23, 5.15, -0.63], "O42": [3.98, 2.91, 1.9], "O43": [4.87, 2.24, 7.7], "O48": [2.99, 9.06, 6.73], "O54": [4.72, 10.9, 5.95], "O56": [8.72, 5.49, 3.79], "O63": [2.4, 2.97, 6.71], "O64": [3.39, 4.87, 8.12], "O74": [9.65, 3.05, 9.43], "O76": [1.93, 1.34, 2.56], "O77": [8.74, 3.06, 0.76], "O79": [3.74, 10.85, 8.52], "O85": [2.27, 5.63, 5.97], "O88": [6.46, 0.57, 9.08], "O93": [6.74, 3.03, 9.6], "O95": [6.21, 3.85, 0.96], "Si103": [7.51, 3.92, 0.06], "Si104": [5.5, 1.88, 9.1], "Si107": [10.14, 4.81, 4.22], "Si111": [4.72, 3.31, 0.57]}}, {"charge": "0", "unpaired_electrons": 0, "carriers": "on or beside the defect", "lowest_of_the_charges_tried_at_fermi_levels": "above 3.06 eV and below 5.25 eV", "formation_energy_in_hse06_ev": 5.0, "formation_energy_in_r2scan_ev": 5.24, "O_atoms_that_moved_over_1.2_angstrom_and_may_have_moved_the_defect": 2, "shortest_new_or_shortened_unbridged_contacts_between_the_films_cations": ["Al26–Si103 at 2.47 Å"], "other_minima": [{"uncorrected_energy_over_this_in_hse06_ev": 1.73, "unpaired_electrons": 0}], "unpaired_electrons_tried_in_either_method": [0, 2], "starts": {"HSE06": 2, "r²SCAN": 53}, "largest_force_ev_per_angstrom": 0.039, "relaxed_positions_of_atoms_that_moved_over_0.15_angstrom": {"Al26": [8.28, 6.36, 2.45], "Al28": [7.96, 3.81, 8.97], "O32": [7.09, 7.5, 10.83], "O33": [4.5, 1.99, 10.27], "O37": [8.21, 5.11, -0.53], "O56": [8.77, 5.53, 3.85], "O95": [6.32, 3.7, 0.81], "Si103": [7.69, 4.49, 0.95], "Si111": [4.8, 3.26, 0.46]}}, {"charge": "−1", "unpaired_electrons": 1, "carriers": "on or beside the defect", "lowest_of_the_charges_tried_at_fermi_levels": "above 5.25 eV and below 5.47 eV", "formation_energy_in_hse06_ev": 10.26, "formation_energy_in_r2scan_ev": 9.61, "correction_included_in_hse06_ev": 0.33, "O_atoms_that_moved_over_1.2_angstrom_and_may_have_moved_the_defect": 2, "shortest_new_or_shortened_unbridged_contacts_between_the_films_cations": ["Al26–Si103 at 2.44 Å"], "atoms_with_most_spin": [{"atom": "Al8", "spin": 0.46, "from_where_the_vacancy_was_made_angstrom": 2.2, "bonds": "O at 1.74, O at 1.76, O at 1.83 Å"}], "unpaired_electrons_tried_in_either_method": [1], "starts": {"HSE06": 1, "r²SCAN": 47}, "largest_force_ev_per_angstrom": 0.022, "relaxed_positions_of_atoms_that_moved_over_0.15_angstrom": {"Al7": [8.15, 5.26, 6.09], "Al8": [6.19, 7.97, 1.56], "Al15": [3.97, 5.62, 5.36], "Al16": [9.04, 6.71, -0.47], "Al26": [8.23, 6.4, 2.35], "Al28": [7.97, 3.83, 8.98], "O29": [9.99, 5.31, 5.88], "O32": [7.56, 7.6, 10.03], "O33": [4.51, 2.0, 10.26], "O37": [8.24, 5.08, -0.53], "O47": [6.39, 8.96, 5.37], "O50": [0.55, 5.61, 3.84], "O52": [10.16, 6.22, 9.6], "O56": [8.72, 5.59, 3.81], "O62": [3.2, 6.69, 4.03], "O63": [2.24, 3.0, 6.61], "O66": [7.58, 6.84, 6.08], "O80": [4.97, 6.77, 6.07], "O81": [6.15, 8.2, 7.9], "O90": [4.93, 6.85, 2.0], "O95": [6.34, 3.67, 0.8], "Si100": [6.24, 7.68, 6.37], "Si103": [7.72, 4.47, 0.95], "Si107": [10.06, 4.88, 4.3], "Si110": [6.05, 7.68, 9.43], "Si111": [4.82, 3.26, 0.45]}}, {"charge": "−2", "unpaired_electrons": 0, "carriers": "on or beside the defect", "lowest_of_the_charges_tried_at_fermi_levels": "above 5.47 eV", "formation_energy_in_hse06_ev": 15.72, "formation_energy_in_r2scan_ev": 14.3, "correction_included_in_hse06_ev": 1.17, "O_atoms_that_moved_over_1.2_angstrom_and_may_have_moved_the_defect": 2, "shortest_new_or_shortened_unbridged_contacts_between_the_films_cations": ["Al26–Si103 at 2.43 Å"], "unpaired_electrons_tried_in_either_method": [0], "starts": {"HSE06": 1, "r²SCAN": 43}, "largest_force_ev_per_angstrom": 0.022, "relaxed_positions_of_atoms_that_moved_over_0.15_angstrom": {"Al2": [6.25, 11.1, 5.34], "Al7": [8.13, 5.29, 6.07], "Al8": [6.3, 7.86, 1.51], "Al15": [3.95, 5.61, 5.32], "Al16": [8.91, 6.76, -0.42], "Al26": [8.2, 6.43, 2.31], "Al28": [7.95, 3.87, 9.02], "O29": [9.97, 5.32, 5.89], "O32": [7.6, 7.59, 9.73], "O33": [4.49, 2.01, 10.22], "O37": [8.23, 5.06, -0.49], "O41": [5.64, 9.55, 1.74], "O47": [6.38, 9.01, 5.39], "O50": [0.54, 5.62, 3.85], "O55": [7.48, 7.93, 2.98], "O56": [8.69, 5.64, 3.83], "O62": [3.16, 6.67, 4.03], "O66": [7.56, 6.89, 6.14], "O77": [8.87, 3.08, 0.99], "O80": [4.98, 6.76, 5.96], "O81": [5.97, 8.25, 7.84], "O90": [4.93, 6.83, 2.02], "O95": [6.35, 3.64, 0.77], "Si100": [6.2, 7.71, 6.35], "Si103": [7.74, 4.43, 1.01], "Si107": [10.02, 4.9, 4.3], "Si110": [6.03, 7.71, 9.38], "Si111": [4.83, 3.26, 0.43]}}], "notes_on_the_results": {"warnings": ["HSE06 often shares a hole between two O in silica, as at five of our six sites of Al there, where spin resonance finds it on one."]}}